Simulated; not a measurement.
{"formula": "SrCu2Sb2", "space_group": "P4/nmm", "property": "Raman spectrum", "method": {"name": "harmonic modes at Γ, from force constants by perturbation theory in r²SCAN", "program": "The DFT code, with our own scripts for the modes and their symmetries", "known_error": "In our tests on 8 metals, half of 23 measured Raman lines were met within 2.1%, but three were 13 to 15% off."}, "notes": ["Only a few kinds of bond are examined in naming a mode's motion, so it may also stretch others.", "The lines' areas aren't calculated.", "The k-points can move a metal's low modes far: in our tests a denser mesh raised one by half in one metal, and made a large imaginary one real in another.", "The values leave out spin–orbit coupling."], "caution": "Some of these results are doubtful; see the notes after them.", "values": {"lines_allowed_by_symmetry": 10, "strongest_line_cm-1": null, "strongest_line_percent_of_area": null, "strongest_line_efficiency_1e-9_per_cm_per_sr": null, "total_efficiency_1e-9_per_cm_per_sr": null, "lines": [{"frequency_cm-1": 18, "symmetry": "Eg", "kinetic_energy_and_motion": "Cu 49%, Sb 45%"}, {"frequency_cm-1": 82, "symmetry": "Eg", "kinetic_energy_and_motion": "Cu 62%, Sr 24%"}, {"frequency_cm-1": 94, "symmetry": "A1g", "kinetic_energy_and_motion": "Sr 99%"}, {"frequency_cm-1": 96, "symmetry": "Eg", "kinetic_energy_and_motion": "Sr 61%, Cu 28%"}, {"frequency_cm-1": 106, "symmetry": "B1g", "kinetic_energy_and_motion": "Sb 100%"}, {"frequency_cm-1": 118, "symmetry": "B1g", "kinetic_energy_and_motion": "Cu 100%"}, {"frequency_cm-1": 125, "symmetry": "A1g", "kinetic_energy_and_motion": "Sb 57%, Cu 42%"}, {"frequency_cm-1": 158, "symmetry": "Eg", "kinetic_energy_and_motion": "Sb 63%, Cu 34%; stretches Cu–Sb"}, {"frequency_cm-1": 162, "symmetry": "Eg", "kinetic_energy_and_motion": "Sb 66%, Cu 27%; stretches Cu–Sb"}, {"frequency_cm-1": 192, "symmetry": "A1g", "kinetic_energy_and_motion": "Cu 57%, Sb 43%; stretches Cu–Sb"}], "optical_modes_by_where_symmetry_allows_them": {"Raman": "3A1g + 2B1g + 5Eg", "infrared": "4A2u + 4Eu"}}, "structure": {"origin_choice": 2, "cell": {"a": 4.557, "c": 10.802}, "sites": [["Sr", "2c", 0.25, 0.25, 0.2372], ["Cu", "2a", 0.75, 0.25, 0], ["Cu", "2c", 0.25, 0.25, 0.6328], ["Sb", "2b", 0.75, 0.25, 0.5], ["Sb", "2c", 0.25, 0.25, 0.8707]], "relaxed_in": "r²SCAN", "starting_structure": "a calculated one from the Materials Project"}, "ground_state": {"method": "r²SCAN", "program": "dft", "energy_above_hull_meV_per_atom": 0, "magnetic_order": "none"}, "notes_on_the_results": {"notes": ["In r²SCAN the crystal has no gap, so any laser would be in resonance.", "The lowest frequency is too near zero to tell whether the crystal would distort, since for such a vibration a real one under 20 cm⁻¹ can't be told from an imaginary one.", "In its harmonic spectrum, by frozen waves, a mode at Γ or on the zone's boundary is too soft, beside the calculation's noise, to be sure of its frequency or that it's real.", "The remaining notes are on the crystal's structure and ground state.", "Learned potentials relaxed some other structures of this formula and put them higher, and DFT didn't calculate them, so one may still be lower."]}, "run_times": {"this_property": ["r²SCAN DFPT Γ-point phonons with their ground state (10 atoms, 384 k-points): 11 min on 16 vCPUs (AMD EPYC)."]}}